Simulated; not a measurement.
{"formula": "BaCu3O4", "space_group": "Cmmm", "property": "magnetic ordering temperature, exchange couplings and magnons", "method": {"name": "r²SCAN linear response, with a classical Monte Carlo", "program": "The DFT code and UppASD 6.0.2"}, "notes": ["These values belong to the calculated collinear order, which may well not be the real one, and another order would have others.", "The spins are turned slightly, with all the electrons free to relax, and the energy is mapped on E = −Σ J e·e over pairs of unit vectors, so a positive J favours parallel spins.", "The model leaves out anisotropy, which can hold a collinear order against a small gain.", "The Curie–Weiss temperature is much rougher than an ordering temperature, and can have the wrong sign where couplings compete.", "A coupling's neighbours are the number of such pairs that an atom of its first site has, on average.", "An element's sites are numbered as they come in the structure.", "The remaining notes are on the crystal's structure and ground state.", "r²SCAN can choose the wrong magnetic order, or give one to a crystal that really has none."], "caution": "Some of these results are doubtful; see the notes after them.", "structure": {"cell": {"a": 5.508, "b": 10.973, "c": 3.955}, "sites": [["Ba", "2a", 0, 0, 0], ["Cu", "2c", 0.5, 0, 0.5], ["Cu", "4j", 0, 0.2472, 0.5], ["O", "8q", 0.2425, 0.3721, 0.5]], "relaxed_in": "r²SCAN", "starting_structure": "a calculated one from the Materials Project"}, "values": {"neel_temperature_K": null, "mean_field_temperature_K": null, "curie_weiss_temperature_K": -204, "model_keeps_the_order": false, "magnon_bandwidth_meV": null, "mean_spins_with_what_they_induce_μB": {"Cu1": 0.6, "Cu2": 0.8}, "chief_couplings": [{"pair": "Cu2–Cu2", "distance_Å": 2.75, "neighbours": 2, "spins": "parallel", "J_meV": 4.2}, {"pair": "Cu2–Cu2", "distance_Å": 3.96, "neighbours": 2, "spins": "opposed", "J_meV": -0.28}, {"pair": "Cu2–Cu2", "distance_Å": 5.42, "neighbours": 1, "spins": "parallel", "J_meV": 25.7}, {"pair": "Cu2–Cu2", "distance_Å": 5.51, "neighbours": 2, "spins": "parallel", "J_meV": -3.5}, {"pair": "Cu2–Cu2", "distance_Å": 5.55, "neighbours": 1, "spins": "parallel", "J_meV": -3.5}, {"pair": "Cu1–Cu2", "distance_Å": 2.77, "neighbours": 2, "spins": "opposed", "J_meV": 3.7}, {"pair": "Cu1–Cu2", "distance_Å": 3.87, "neighbours": 4, "spins": "opposed", "J_meV": -30.4}, {"pair": "Cu1–Cu1", "distance_Å": 3.96, "neighbours": 2, "spins": "opposed", "J_meV": -0.29}, {"pair": "Cu1–Cu1", "distance_Å": 5.51, "neighbours": 2, "spins": "parallel", "J_meV": 9.3}]}, "ground_state": {"method": "r²SCAN", "program": "dft", "energy_above_hull_meV_per_atom": 11, "magnetic_order": "antiferromagnetic"}, "notes_on_the_results": {"notes": ["In this calculation it is an insulator.", "All of one atom's couplings add up to: Cu1 +138, Cu2 +78.5 meV. In such a sum each counts as positive where it favours this order. The model fades them out between 7 and 14 Å, and each sum is of the faded ones, though the chief couplings are given whole. In the model, parallel spins lie 80 meV per spin above this order, with the structure held.", "Cooled in UppASD, the model ends in a spiral or canted state, 2.5 meV per spin below this order. That gain is 4.9% of the cooled state's energy. In that state the Cu2–Cu2 pairs at 2.75 Å that are parallel in this order have a mean cosine of −0.10, and the Cu1–Cu2 pairs at 2.77 Å that are opposed in this order have a mean cosine of +0.16.", "In a classical Monte Carlo (UppASD) the cooled state orders at 101 K, against 420 K in mean field. Since that state isn't the collinear order that was calculated, neither of its temperatures is given as a value. In one direction its order has next to no stiffness, since its layers or chains are hardly coupled or since couplings cancel, and a lone layer or chain of such spins never quite orders. So the Monte Carlo's figure is only an estimate: the temperature at which the order spreads across the finite sample that was simulated, or across one of its layers. Whether and where the real crystal orders would depend on its anisotropy and on quantum fluctuations, which are left out.", "The response is on a k-mesh of 144 points, with a smearing of 0.05 eV.", "With the same couplings, quantum spins that all had one S would have mean-field and Curie–Weiss temperatures (S + 1)/S times as large as these classical ones. But the model's moments differ in size, and if the real spins do too, no such factor holds.", "On Cu, r²SCAN's magnons are probably too high, as Sr₂CuO₂Cl₂'s are by nearly half.", "The remaining notes are on the crystal's structure and ground state.", "Learned potentials relaxed some other structures of this formula and put them higher, and DFT didn't calculate them, so one may still be lower.", "Without a U, the gap in r²SCAN of a compound with moments on an open d shell can be several times too narrow."]}, "run_times": {"this_property": ["r²SCAN single point (16 atoms, 72 k-points, spin-polarised, light settings): 37 s on 4 vCPUs (Intel Xeon).", "r²SCAN single point with exchange couplings (16 atoms, 144 k-points, spin-polarised): 9.5 min on 16 vCPUs (Intel Xeon).", "UppASD, classical Heisenberg Monte Carlo temperature scan with the model's ground state (6 spins and 856 couplings per cell, supercells of some thousands of spins): 8.4 min on 2 vCPUs (AMD EPYC).", "Together these used 2.9 vCPU-hours."]}}